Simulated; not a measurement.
{"formula": "BaAs2O6", "space_group": "C2/c", "property": "Seebeck coefficient against doping and temperature", "of": {"carriers": "holes"}, "method": {"name": "Boltzmann equation at a constant relaxation time, on HSE06's bands with spin–orbit coupling, as our own script fitted them to its levels and r²SCAN's", "program": "The DFT code and BoltzTraP2 26.3.1", "known_error": "In our only tests with gaps over 1 eV in r²SCAN, on three oxides and TiCoSb, whose gaps reach 2.2 eV, it fell short of all 14 measured coefficients, typically by a third. Our checks add no k-points between the lines that a note describes, so a value can occasionally be off by several times what they show, above all where many bands cross near an edge, as in a supercell."}, "notes": ["Each mass is that of one parabolic band with as many holes and the same conductivity or Seebeck coefficient.", "While one sign of carrier conducts, the coefficient depends on how the relaxation time changes with energy, and not on its length. The second set of values has scattering in proportion to the density of states, which in doped crystals missed measurements by more, nearly always falling short, and sometimes had the wrong sign.", "The highest power factor is sought among the dopings of 10¹⁷ to 10²¹ per cm³ that give the coefficient the carriers' own sign, and leave the Fermi level within 0.5 eV of the gap.", "Doping only moves the Fermi level in the static crystal's bands, which is crude at 10²¹ per cm³. Phonon drag and polarons are left out, and whether the crystal can be so doped or so heated isn't calculated.", "The remaining notes are on the crystal's structure and ground state.", "A real form can lie above another if it is made at high pressure or temperature. DFT can also misrank two forms, as r²SCAN puts rutile above anatase, and hcp Co above bcc.", "The gap in r²SCAN is typically 20 to 30% too narrow, by our tests."], "caution": "Some of these results are doubtful; see the notes after them.", "structure": {"cell": {"a": 7.358, "b": 17.848, "c": 4.991, "beta": 128.47}, "sites": [["Ba", "4e", 0, 0.1442, 0.25], ["As", "4e", 0, 0.5344, 0.25], ["As", "4e", 0, 0.6878, 0.25], ["O", "8f", 0.1443, 0.2678, 0.6459], ["O", "8f", 0.1776, 0.4695, 0.6059], ["O", "8f", 0.1834, 0.3844, 0.0374]], "relaxed_in": "r²SCAN", "starting_structure": "a calculated one from the Materials Project"}, "values": {"net_doping_per_cm3": [1e+18, 1e+19, 1e+20, 1e+21], "seebeck_coefficient_microvolt_per_K": {"300 K": [661, 462, 265, 83], "600 K": [725, 527, 329, 136], "900 K": [759, 560, 362, 165]}, "seebeck_coefficient_with_scattering_by_density_of_states_microvolt_per_K": {"300 K": [646, 448, 251, 68], "600 K": [708, 509, 311, 119], "900 K": [739, 540, 342, 144]}, "seebeck_coefficient_by_axis_microvolt_per_K": {"best conducting": {"300 K": [661, 463, 265, 83], "600 K": [725, 526, 328, 135], "900 K": [756, 558, 360, 161]}, "second": {"300 K": [660, 462, 264, 82], "600 K": [727, 529, 331, 141], "900 K": [772, 574, 376, 184]}, "third": {"300 K": [null, null, null, null], "600 K": [null, null, null, null], "900 K": [null, null, null, null]}}, "conductivity_over_relaxation_time_1e18_per_ohm_m_s": {"300 K": [0.011, 0.11, 1.1, 9.5], "600 K": [0.0096, 0.096, 0.95, 8.7], "900 K": [0.0084, 0.084, 0.83, 7.7]}, "conductivity_over_relaxation_time_by_axis_1e18_per_ohm_m_s": {"best conducting": {"300 K": [0.028, 0.28, 2.8, 25], "600 K": [0.025, 0.25, 2.5, 23], "900 K": [0.022, 0.22, 2.2, 20]}, "second": {"300 K": [0.0038, 0.038, 0.37, 3.3], "600 K": [0.0033, 0.033, 0.33, 3.1], "900 K": [0.003, 0.03, 0.3, 2.8]}, "third": {"300 K": [null, null, null, null], "600 K": [null, null, null, null], "900 K": [null, null, null, null]}}, "fermi_level_below_the_valence_band_top_eV": {"300 K": [-0.14, -0.08, -0.02, 0.08], "600 K": [-0.33, -0.21, -0.09, 0.06], "900 K": [-0.54, -0.36, -0.18, 0.03]}, "conductivity_mass_in_electron_masses": {"300 K": [2.6, 2.6, 2.6, 3.0], "600 K": [2.9, 2.9, 3.0, 3.2], "900 K": [3.4, 3.4, 3.4, 3.7]}, "seebeck_mass_in_electron_masses": {"300 K": [3.7, 3.6, 3.6, 2.9], "600 K": [3.0, 3.0, 3.0, 2.7], "900 K": [2.6, 2.6, 2.6, 2.3]}, "highest_power_factor_over_relaxation_time_1e10_W_per_m_K2_s": {"300 K": 9.3, "600 K": 17, "900 K": 21}, "doping_at_that_power_factor_per_cm3": {"300 K": 3e+20, "600 K": 6e+20, "900 K": 8e+20}, "seebeck_coefficient_at_that_power_factor_microvolt_per_K": {"300 K": 171, "600 K": 173, "900 K": 184}, "gap_of_these_bands_eV": 5.0}, "ground_state": {"method": "r²SCAN", "program": "dft", "energy_above_hull_meV_per_atom": 10, "magnetic_order": "none"}, "notes_on_the_results": {"notes": ["The bands are r²SCAN's, corrected by a fit to HSE06's own levels at 38 k-points. Near the edges the fit misses a point that is left out of it by about 2 meV, on average.", "The bands have a gap of 5.00 eV, against a gap of 3.85 eV in r²SCAN with spin–orbit coupling.", "Within 0.3 eV of their top, the valence bands have maxima at Γ (one valley).", "The sums count the calculated bands' states within 1.2 eV of the band edges, with BoltzTraP2's limit on the Fermi function's argument (fd._FD_XMAX) set to 60. For the second set, our script finds the mean squared velocity at each energy in bins of 0.005 meV, on up to eight randomly shifted k-meshes.", "BoltzTraP2 interpolated the bands from 496 k-points that symmetry leaves distinct, and misses further points near the edges by about 1 meV. The crystal's lattice planes lie up to 8.9 Å apart, so each k-point near a band edge was put on a line of 12 across the zone, at right angles to those planes. As a check, the sums were repeated with lines of half as many, and with a Fourier series that is smoother from one line to the next, each time with other random shifts. That changes the given tables of Seebeck coefficients and conductivities by 2% or less, with a coefficient's size taken as at least 86 μV/K and at most 500. The values along an axis are null wherever it conducts under 2% as well as the best, since the fit's errors of a few meV can exceed the bands' own dispersion along it.", "The values without an axis are for grains of all orientations side by side. In so low a symmetry the axes are the conductivity's principal ones, which are found anew at each doping and temperature. It can conduct under 5% as well along the third as it does at best, so the coefficient there is of little use.", "The remaining notes are on the crystal's structure and ground state.", "The crystal lies 10 meV per atom above another structure of this formula, one built by analogy with a form of SrAs₂O₆, in space group P6_3/mcm."]}, "run_times": {"this_property": ["r²SCAN+SOC single point with band energies, 11 runs (18 atoms, 36 k-points): from 14 s (bands at 4 k-points) to 71 s (bands at 81 k-points) on 16 vCPUs, summing to 6.7 min.", "Gaussian-process model of a hybrid's correction to the bands, 3 runs: 1 to 2 s each on 4 vCPUs (AMD EPYC), summing to 5 s.", "HSE06+SOC single point with band energies, 2 runs (18 atoms, 15 k-points, light settings): 2.6 min (bands at 12 k-points) and 3.5 min (bands at 18 k-points) on 16 vCPUs (AMD EPYC).", "BoltzTraP2, band interpolation and Boltzmann transport, 3 runs (18 atoms, 10 bands): from 16 s to 19 s (both of those: 496 irreducible k-points) on 4 vCPUs (Intel Xeon), summing to 53 s.", "BoltzTraP2, band interpolation and search for valleys (18 atoms, 10 bands, 176 irreducible k-points): 3 s on 4 vCPUs (Intel Xeon).", "Together these used 3.5 vCPU-hours."]}}